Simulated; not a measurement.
{"formula": "BaSiO3", "space_group": "R-3m", "property": "point defect", "of": {"defect": "interstitial O"}, "method": {"name": "DD-RSH-CAM supercell at one k-point, with the atoms held where r²SCAN left them after a search in PBEsol, and corrected for its size", "program": "VASP 6.6.1, with our DFT code for the band gap and the permittivities, and pydefect 0.10.1 for the correction"}, "notes": ["Charges from 0 to −2 were calculated, in a supercell of 90 atoms whose images lie 10.8 Å apart. There, at one mean-value k-point, away from Γ, VASP relaxed nine defect structures with PBEsol, and then, with r²SCAN, the best at each charge that the defect held. A relaxation stops, often at its first step in the second functional, once it is predicted to gain under 4 meV more in the first or 8 meV in the second, and that gain is counted. One that runs out of steps may have up to 50 meV left. The size correction (after Kumagai and Oba) uses a static permittivity of 17 to 27 by axis.", "VASP then ran DD-RSH-CAM on four of the defect's structures and on the perfect cell, with the atoms held. Those are the states that were stable in r²SCAN or might become so, and the hybrid hasn't tested any other charge. The valence-band top is the perfect cell's highest level, moved by r²SCAN's step from its k-point to the true top, and the gap of 6.9 eV is DD-RSH-CAM's by our DFT code. DD-RSH-CAM's share of exact exchange falls from 100% at short range to 27% at long range, which is the inverse of the crystal's electronic permittivity, and is half way between at 0.3 Å.", "Only its likeliest places were calculated, so a lower one may have been missed. Only the nearest neighbours are listed, so longer bonds may be left out.", "In our tests on nine oxides of Zn, Cd or main-group metals, DD-RSH-CAM's gap was always wider than the measured one, by 0.7 eV on average. So this gap may be too wide, and levels may lie nearer one edge or both than is given.", "The remaining notes are on the crystal's structure and ground state.", "A real form can lie above another if it is made at high pressure or temperature. DFT can also misrank two forms, as r²SCAN puts rutile above anatase, and hcp Co above bcc.", "The gap in r²SCAN is typically 20 to 30% too narrow, by our tests."], "caution": "Some of these results are doubtful; see the notes after them.", "structure": {"cell": {"a": 5.552, "c": 19.967}, "sites": [["Ba", "3a", 0, 0, 0], ["Ba", "6c", 0, 0, 0.2135], ["Si", "3b", 0, 0, 0.5], ["Si", "6c", 0, 0, 0.3806], ["O", "9e", 0.5, 0, 0], ["O", "18h", 0.1413, 0.8587, 0.5583]], "relaxed_in": "r²SCAN", "starting_structure": "a calculated one from the Materials Project"}, "values": {"host_band_gap_eV": 6.88, "stable_charges": [0, -2], "further_charges_may_be_stable": true, "transition_levels": [{"charges": "0/-2", "above_valence_band_eV": 3.19, "below_conduction_band_eV": 3.69}]}, "ground_state": {"method": "r²SCAN", "program": "our DFT code", "energy_above_hull_meV_per_atom": 256, "magnetic_order": "none"}, "notes_on_the_results": {"notes": ["As the Fermi level rises through the gap, the defect's charge goes from 0 to −2. (0/−2) lies 3.19 eV above the valence-band top and 3.69 eV below the conduction-band bottom. It takes more than one electron at once (negative U), and there the charge −1 lies 0.54 eV higher. No positive state was found to be stable in the gap.", "Counting from the valence-band top, the study from r²SCAN's energies, in HSE06's gap of 5.3 eV, has (0/−2) at 2.48 eV. That puts (0/−2) 2.83 eV below HSE06's conduction-band bottom.", "At a charge of −2, it has 1 Si at 1.54 Å, and 2 O atoms have moved 0.8 to 0.9 Å away from it. At a charge of 0, it has 1 O at 1.44 Å and 1 Si at 1.73 Å, and one O atom has moved 0.7 Å away from it.", "At a charge of 0, DD-RSH-CAM leaves a force of 1.8 eV/Å, net of any in the perfect cell, on an atom, so that state might gain up to some tenths of an eV by relaxing.", "No run was made at a positive charge, since the search stops where PBEsol shows no level of the defect's own for more holes, so such a state isn't ruled out.", "The remaining notes are on the crystal's structure and ground state.", "The crystal lies 256 meV per atom above another structure of this formula, one from the Materials Project in space group C2/c."], "on_the_method": {"known_error": "This sort of defect wasn't checked systematically, but donors' levels deeper than 0.1 eV were 0.4 eV from measured ones on average, and anion vacancies' 0.2 eV."}}, "run_times": {"this_property": ["Our DFT code, r²SCAN DFPT permittivity and Born charges with their ground state (15 atoms, 4×4×4 k-mesh, further k-points of its own for the field's response): 9 s on 16 vCPUs (AMD EPYC).", "Our DFT code, RPA@r²SCAN dielectric matrix at one q-point with its ground state (15 atoms, 4 k-points, 741 empty bands, 150 eV screening cutoff): 12 s on 16 vCPUs (AMD EPYC).", "Our DFT code, DD-RSH-CAM single point (15 atoms, 36 k-points): 19 s on 16 vCPUs (AMD EPYC).", "Our DFT code, DD-RSH-CAM's screened stand-in single point with band energies (15 atoms, 36 k-points, bands at 1 k-point): 31 s on 16 vCPUs (AMD EPYC).", "Our DFT code, r²SCAN single point (15 atoms, 4×4×4 k-mesh): 9 s on 4 vCPUs (AMD EPYC).", "Our DFT code, HSE06 single point with band energies (15 atoms, 36 k-points, bands at 1 k-point): 25 s on 16 vCPUs (AMD EPYC).", "Our DFT code, r²SCAN single point with band energies (15 atoms, 128 k-points, bands at 4 k-points): 8 s on 4 vCPUs (AMD EPYC).", "Our DFT code, r²SCAN DFPT Γ-point phonons, permittivity and Born charges with their ground state (15 atoms, 4×4×4 k-mesh, further k-points of its own for the field's response): 27 s on 16 vCPUs (AMD EPYC).", "pydefect, finite-size charge corrections, 18 runs: 2 to 4 s each on 4 vCPUs, summing to 47 s.", "Its runs, timed or not, include those on the perfect crystal, and the semilocal search for the defect's structures."]}}